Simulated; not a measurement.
{"formula": "TaGe", "space_group": "P2_13", "property": "phonon-limited electrical resistivity", "method": {"name": "Harmonic phonons and their coupling to the electrons by linear response in r²SCAN, without spin–orbit coupling, and then the Boltzmann equation, whose result our own script scales to the converged plasma energy", "program": "dft", "known_error": "In our tests it gave 0.35 to 1.6 times the measured resistivities of 37 compounds, and typically 0.85 times."}, "notes": ["The mesh of phonons stands for a supercell 15 Å wide. The electrons' smearing of 0.4 eV, with which the phonons were calculated, can hide a weak charge-density wave. For the sums over the Fermi surface, the phonons and their coupling were interpolated onto a much denser mesh.", "The wire is a square one along an edge of the cubic cell, whose walls scatter every electron diffusely. Wires in other directions may differ: in our two tests on cubic metals, they gave up to 7% more in NiAl, and about twice as much in ReO₃.", "Spin–orbit coupling is left out, which may matter with Ta.", "In our tests on 20 superconductors, λ in r²SCAN was typically 1.5 times the value inferred from experiment."], "caution": "Some of these results are doubtful; see the notes after them.", "structure": {"cell": {"a": 5.109}, "sites": [["Ta", "4a", 0.1108, 0.1108, 0.1108], ["Ge", "4a", 0.4032, 0.4032, 0.4032]], "relaxed_in": "r²SCAN", "starting_structure": "a calculated one from the Alexandria database"}, "values": {"resistivity_300K_microohm_cm": 20, "resistivity_rise_300K_percent_per_K": 0.36, "resistivity_77K_microohm_cm": 3.3, "resistivity_of_8nm_wire_along_best_of_three_axes_300K_microohm_cm": 43, "current_weighted_mean_free_path_300K_nm": 8.4, "drude_lifetime_300K_fs": 13, "electronic_thermal_conductivity_by_wiedemann_franz_300K_W_per_m_K": 36, "plasma_energy_eV": 4.4, "root_mean_square_fermi_speed_1e6_m_per_s": 0.64, "states_of_both_spins_at_fermi_level_per_eV_per_atom": 0.3, "electron_phonon_coupling_lambda": 0.33, "transport_electron_phonon_coupling": 0.34, "phonon_energy_below_which_half_of_the_transport_coupling_lies_meV": 15, "phonon_energy_below_which_half_of_the_resistivity_at_77K_lies_meV": 14}, "ground_state": {"method": "r²SCAN", "program": "dft", "energy_above_hull_meV_per_atom": 18, "magnetic_order": "none"}, "notes_on_the_results": {"notes": ["In μΩ cm, the resistivity is 1207 times the transport coupling, λ_tr, over the square of the plasma energy in eV, times 0.96 for how fully 300 K excites the phonons, and times 1.00 for the rest: the current favours the states that scatter least, and the bands change within kT of the Fermi level. The rise with temperature and the value at 77 K are by Ziman's formula, which at 77 K lay 10 to 80% above the full Boltzmann equation in our tests.", "The mean free path isn't scaled to the converged plasma energy, and its convergence with the mesh for the Fermi surface wasn't checked. With an eighth of the points on the mesh for the Fermi surface, the resistivity comes out within 1%, and the wire's differs by under 1%. The full mesh's density of states is within 3% of the converged one. The phonons' own mesh wasn't refined. The phonons were calculated directly at none of the wavevectors that would double the primitive cell, so an instability there could be missed."]}, "run_times": {"this_property": ["r²SCAN single point, 2 runs (8 atoms): 4 s (5×5×5 k-mesh) and 8 s (686 k-points) on 4 vCPUs.", "r²SCAN relaxation (8 atoms, 250 k-points, 2 steps): 10 s on 4 vCPUs (Intel Xeon 6975P-C).", "r²SCAN DFPT electron–phonon coupling with its ground state, Boltzmann resistivity and Eliashberg equations (8 atoms, 6×6×6 k-mesh, 3×3×3 q-mesh, 16×16×16 fine k- and q-mesh): 4.1 min on 60 vCPUs (Intel Xeon).", "Together these used 4.1 vCPU-hours."]}}